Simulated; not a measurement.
{"material": "Fd-3m NdMg₂(111) on Fm-3m Al(111)", "family": "joints between two conductors", "design": {"substrate": "Al", "film": "NdMg2", "fit": 1}, "method": "One abrupt interface between two stoichiometric slabs in vacuum, at 0 K, with the film strained to the substrate. Indices are on the axes of each space group's standard setting. Each crystal was relaxed beforehand in r²SCAN+rVV10 in VASP. The learned potential PET-MAD ranked its faces and endings, and with D3 chose the arrangement, and but for magnetic metals and some other magnets set the film's thinning and inner displacements and each slab's far face, which DFT holds as they are. r²SCAN+rVV10 in our DFT code (PAW, 480 eV, dipole correction) relaxed up to 6 Å on each side of the interface, and the same atoms of each slab alone, for up to three pairs of endings. The values are those of the pair with the highest work of separation less the cost of its two cuts, which is the potential's less what the bare slabs gain in DFT.", "check_against_measurements": {"summary": "The works were compared with published values for 30 pairs. The 6 pairs of solid elements, whose values rest on estimated surface energies, were 0.27 J/m² off (root mean square), but the 24 of a metal on a carbide, nitride or boride, mostly measured as liquid drops and then raised by 28% (the median by which the solid metals' calculated surface energies exceed their liquids' measured surface tensions), were 1.3 J/m² too high on average, and their differences hardly beat predicting none (1.15 against 1.26 J/m²). The work functions of 41 faces, nearly all of elements, were 0.31 eV off, and 0.11 eV too low on average. Works between other compounds, and the distance, are unchecked. About a fifth of the library was added after this comparison: most of its magnets, ordered alloys and semimetals, every crystal of over 24 atoms, and those with Pr, Nd or a noble gas.", "properties": {"work of separation": {"bar": "missed, with an error in a change of 1.18 J/m², against a bar of 0.45 and 1.44 for predicting no change", "least_change_taken_as_resolved": "1.45 J/m²"}, "contact potential": {"bar": "missed, with an error in a change of 0.41 eV, against a bar of 0.30 and 0.82 for predicting no change", "least_change_taken_as_resolved": "0.45 eV"}}}, "warnings": ["The 4f electrons of Nd are held in the core, as for a trivalent atom, by pslibrary's PAW files with an added f projector that was set by agreement with VASP.", "Nothing tests how far the two crystals would react in time, or whether this interface could be grown. Other faces, endings or oxygen contents can give very different values."], "substrate": {"formula": "Al", "space_group": "Fm-3m", "lattice_lengths_A": [3.978, 3.978, 3.978], "face": "(111)", "cells_in_the_ending": 1, "outer_planes_before_relaxing": "Al, Al at 2.3 Å", "bare_work_function_eV": 4.11}, "film": {"formula": "NdMg2", "space_group": "Fd-3m", "lattice_lengths_A": [8.653, 8.653, 8.653], "face": "(111)", "cells_in_the_ending": 1, "outer_planes_before_relaxing": "Nd, Mg at 0.6 Å, Nd at 1.2 Å", "on_the_relaxed_bare_face": "each element's outermost atom lies at a depth of 0.0 Å for Nd and 0.3 Å for Mg", "note": "The lattice lengths are the unstrained crystal's, and the bare levels the strained film's.", "bare_work_function_eV": 3.28}, "fit": "4 cells of NdMg₂(111) on 19 of Al(111), with [1-10] along [2-53], in 130.2 Å² and 186 atoms; the film is strained by +0.2% and +0.2% in the plane and −0.2% along its normal", "values": {"work_of_separation_J_per_m2": 2.05, "shortest_distance_across_A": 2.8, "contact_potential_eV": -0.83}, "standard_errors": {}, "definitions": {"work_of_separation_J_per_m2": "The energy to part the interface into two relaxed slabs, with the film still strained.", "shortest_distance_across_A": "The shortest distance between an atom of the substrate and one of the film.", "contact_potential_eV": "The film's work function less the substrate's, on the bare faces that join."}, "search": ["the learned potential PET-MAD, with D3's dispersion, relaxed 32 placings of 2 pairs of endings, and has a work of separation of 2.13 J/m² for this one", "NdMg₂ ends, before relaxing and in one cell of its face, in Nd, Mg at 0.6 Å, Nd at 1.2 Å", "the potential has no spin, and was given La in place of Nd"], "other_endings": ["in the same DFT with NdMg₂ ending in Mg₃, Nd at 1.9 Å, Mg at 2.5 Å, which ranks 0.40 J/m² behind: contact potential −0.25 eV and work of separation 1.65 J/m², with a bare work function of 3.86 eV for NdMg₂ and Mg–Al nearest across (its joined cell's furthest atom, of Al, moved 1.07 Å)"], "bonding": "shortest distance across 2.80 Å (Nd–Al, the film's atom first); contacts within 1.17 times their covalent radii and 0.7 Å of both atoms' shortest: Nd–Al 21.5 per nm² at 2.80–3.55 Å, Mg–Al 4.6 per nm² at 2.80–2.98 Å", "structure": {"cell_A": [[-1.406, -12.179, 0.0], [9.844, -7.308, 0.0], [0.0, 0.0, 40.32]], "symbols": "Al Al Al Al Al Al Al Al Al Al Al Al Al Al Al Al Al Al Al Al Al Al Al Al Al Al Al Al Al Al Al Al Al Al Al Al Al Al Al Al Al Al Al Al Al Al Al Al Al Al Al Al Al Al Al Al Al Al Al Al Al Al Al Al Al Al Al Al Al Al Al Al Al Al Al Al Al Al Al Al Al Al Al Al Al Al Al Al Al Al Al Al Al Al Al Al Al Al Al Al Al Al Al Al Al Al Al Al Al Al Al Al Al Al Mg Mg Mg Nd Mg Nd Mg Mg Mg Nd Mg Nd Mg Mg Mg Nd Mg Nd Mg Mg Mg Nd Mg Nd Mg Mg Mg Nd Mg Nd Mg Mg Mg Nd Mg Nd Mg Mg Mg Nd Mg Nd Mg Mg Mg Nd Mg Nd Mg Mg Mg Nd Mg Nd Mg Mg Mg Nd Mg Nd Mg Mg Mg Nd Mg Nd Mg Mg Mg Nd Mg Nd", "substrate_atoms": 114, "positions_from_the_learned_potential_A": [[4.22, -13.81, 6.79], [2.81, -13.0, 9.11], [2.81, -14.62, 11.4], [4.22, -13.8, 13.7], [2.82, -12.98, 15.99], [2.83, -14.77, 18.26], [2.81, -11.38, 6.79], [1.41, -10.56, 9.11], [1.41, -12.18, 11.4], [2.81, -11.37, 13.7], [1.46, -10.51, 15.99], [1.38, -12.05, 18.19], [1.4, -8.94, 6.79], [0.0, -8.12, 9.11], [0.0, -9.74, 11.4], [1.41, -8.93, 13.7], [-0.02, -8.09, 15.99], [-0.13, -9.6, 18.23], [8.44, -16.25, 6.79], [7.03, -15.43, 9.11], [7.03, -17.05, 11.4], [8.44, -16.24, 13.7], [7.02, -15.3, 15.85], [7.02, -17.05, 17.7], [7.03, -13.81, 6.79], [5.63, -13.0, 9.11], [5.63, -14.62, 11.4], [7.03, -13.8, 13.7], [5.57, -12.96, 15.99], [5.54, -14.79, 18.26], [5.62, -11.38, 6.79], [4.22, -10.56, 9.11], [4.22, -12.18, 11.4], [5.63, -11.37, 13.7], [4.22, -10.55, 16.19], [4.17, -12.27, 18.51], [4.22, -8.94, 6.79], [2.81, -8.12, 9.11], [2.81, -9.74, 11.4], [4.22, -8.93, 13.7], [2.81, -8.13, 16.0], [2.75, -9.66, 18.51], [2.81, -6.5, 6.79], [1.41, -5.69, 9.11], [1.41, -7.31, 11.4], [2.81, -6.5, 13.7], [1.39, -5.66, 16.07], [1.24, -7.27, 18.29], [1.4, -4.07, 6.79], [0.0, -3.25, 9.11], [0.0, -4.87, 11.4], [1.41, -4.06, 13.7], [0.02, -3.24, 16.06], [-0.06, -4.85, 18.54], [-0.0, -6.5, 6.79], [8.44, -13.0, 9.11], [8.44, -14.62, 11.4], [0.0, -6.5, 13.7], [8.46, -12.97, 16.05], [8.21, -14.62, 18.42], [8.44, -11.38, 6.79], [7.03, -10.56, 9.11], [7.03, -12.18, 11.4], [8.44, -11.37, 13.7], [7.02, -10.55, 15.99], [6.93, -12.25, 18.2], [7.03, -8.94, 6.79], [5.63, -8.12, 9.11], [5.63, -9.74, 11.4], [7.03, -8.93, 13.7], [5.63, -8.18, 15.99], [5.72, -9.73, 18.51], [5.62, -6.5, 6.79], [4.22, -5.69, 9.11], [4.22, -7.31, 11.4], [5.63, -6.5, 13.7], [4.19, -5.67, 16.05], [4.33, -7.36, 18.2], [4.22, -4.07, 6.79], [2.81, -3.25, 9.11], [2.81, -4.87, 11.4], [4.22, -4.06, 13.7], [2.8, -3.27, 16.05], [2.82, -4.93, 18.54], [1.4, -13.81, 6.79], [0.0, -13.0, 9.11], [1.41, -2.44, 11.4], [1.41, -13.8, 13.7], [0.0, -13.02, 16.04], [1.44, -2.38, 18.54], [-0.0, -11.38, 6.79], [8.44, -17.87, 9.11], [0.0, -0.0, 11.4], [0.0, -11.37, 13.7], [8.55, -17.91, 15.85], [-1.32, -11.99, 18.41], [-0.0, -1.63, 6.79], [8.44, -8.12, 9.11], [8.44, -9.74, 11.4], [0.0, -1.62, 13.7], [8.47, -8.11, 15.99], [8.55, -9.63, 18.27], [8.44, -6.5, 6.79], [7.03, -5.69, 9.11], [7.03, -7.31, 11.4], [8.44, -6.5, 13.7], [6.93, -5.76, 15.85], [7.22, -7.27, 18.25], [5.62, -16.25, 6.79], [4.22, -15.43, 9.11], [5.63, -4.87, 11.4], [5.63, -16.24, 13.7], [4.21, -15.46, 15.99], [5.73, -5.05, 18.41], [0.71, -2.42, 33.53], [3.16, -4.24, 33.53], [0.37, -5.45, 33.53], [2.82, -7.29, 31.72], [1.42, -4.04, 31.06], [0.01, -0.79, 30.5], [2.12, -5.66, 28.57], [-0.34, -3.83, 28.57], [2.48, -2.61, 28.57], [0.01, -0.79, 26.7], [2.83, -7.28, 26.07], [1.41, -4.03, 25.43], [3.55, -8.94, 23.62], [1.05, -7.1, 23.61], [3.91, -5.81, 23.62], [1.42, -4.04, 21.42], [4.85, -4.29, 20.95], [2.9, -7.3, 20.86], [0.01, -8.51, 33.53], [2.46, -10.33, 33.53], [-0.34, -11.54, 33.53], [2.12, -13.38, 31.72], [0.72, -10.13, 31.06], [-0.69, -6.87, 30.5], [1.42, -11.75, 28.57], [-1.04, -9.92, 28.57], [1.77, -8.7, 28.57], [-0.69, -6.88, 26.7], [2.12, -13.37, 26.07], [0.71, -10.14, 25.41], [2.85, -15.0, 23.61], [0.3, -13.17, 23.62], [3.18, -11.91, 23.61], [0.77, -10.32, 21.17], [4.21, -10.55, 20.95], [2.08, -13.33, 20.84], [5.63, -6.08, 33.53], [8.09, -7.89, 33.53], [5.29, -9.11, 33.53], [7.74, -10.94, 31.72], [6.34, -7.69, 31.06], [4.93, -4.44, 30.5], [7.05, -9.31, 28.57], [4.59, -7.48, 28.57], [7.4, -6.27, 28.57], [4.94, -4.44, 26.7], [7.75, -10.94, 26.07], [6.33, -7.67, 25.41], [8.48, -12.62, 23.62], [5.94, -10.74, 23.62], [8.78, -9.49, 23.6], [6.08, -7.65, 21.17], [-0.1, -0.95, 20.95], [7.68, -11.01, 20.85], [4.93, -12.17, 33.53], [7.38, -13.98, 33.53], [4.59, -15.2, 33.53], [7.04, -17.03, 31.72], [5.64, -13.78, 31.06], [4.23, -10.53, 30.5], [6.34, -15.4, 28.57], [3.88, -13.57, 28.57], [6.69, -12.36, 28.57], [4.23, -10.53, 26.7], [7.05, -17.03, 26.07], [5.65, -13.77, 25.41], [7.72, -18.66, 23.5], [5.28, -16.79, 23.5], [8.13, -15.62, 23.5], [5.81, -13.59, 21.17], [-0.52, -6.88, 20.95], [7.02, -17.04, 20.52]], "relaxed_positions_A": [[4.22, -13.81, 6.79], [2.81, -13.0, 9.11], [2.81, -14.62, 11.4], [4.22, -13.8, 13.7], [2.81, -13.0, 16.02], [2.84, -14.77, 18.3], [2.81, -11.38, 6.79], [1.41, -10.56, 9.11], [1.41, -12.18, 11.4], [2.81, -11.37, 13.7], [1.44, -10.54, 16.01], [1.36, -12.08, 18.26], [1.4, -8.94, 6.79], [0.0, -8.12, 9.11], [0.0, -9.74, 11.4], [1.41, -8.93, 13.7], [-0.03, -8.12, 16.01], [-0.13, -9.66, 18.28], [8.44, -16.25, 6.79], [7.03, -15.43, 9.11], [7.03, -17.05, 11.4], [8.44, -16.24, 13.7], [7.0, -15.34, 15.87], [7.01, -17.06, 17.75], [7.03, -13.81, 6.79], [5.63, -13.0, 9.11], [5.63, -14.62, 11.4], [7.03, -13.8, 13.7], [5.56, -12.98, 16.02], [5.57, -14.76, 18.28], [5.62, -11.38, 6.79], [4.22, -10.56, 9.11], [4.22, -12.18, 11.4], [5.63, -11.37, 13.7], [4.21, -10.57, 16.16], [4.16, -12.26, 18.54], [4.22, -8.94, 6.79], [2.81, -8.12, 9.11], [2.81, -9.74, 11.4], [4.22, -8.93, 13.7], [2.8, -8.14, 16.02], [2.73, -9.68, 18.55], [2.81, -6.5, 6.79], [1.41, -5.69, 9.11], [1.41, -7.31, 11.4], [2.81, -6.5, 13.7], [1.37, -5.68, 16.09], [1.23, -7.29, 18.32], [1.4, -4.07, 6.79], [0.0, -3.25, 9.11], [0.0, -4.87, 11.4], [1.41, -4.06, 13.7], [0.01, -3.26, 16.08], [-0.08, -4.86, 18.57], [-0.0, -6.5, 6.79], [8.44, -13.0, 9.11], [8.44, -14.62, 11.4], [0.0, -6.5, 13.7], [8.42, -12.98, 16.06], [8.24, -14.67, 18.39], [8.44, -11.38, 6.79], [7.03, -10.56, 9.11], [7.03, -12.18, 11.4], [8.44, -11.37, 13.7], [7.01, -10.57, 16.02], [6.93, -12.26, 18.27], [7.03, -8.94, 6.79], [5.63, -8.12, 9.11], [5.63, -9.74, 11.4], [7.03, -8.93, 13.7], [5.61, -8.19, 16.02], [5.7, -9.74, 18.55], [5.62, -6.5, 6.79], [4.22, -5.69, 9.11], [4.22, -7.31, 11.4], [5.63, -6.5, 13.7], [4.17, -5.7, 16.05], [4.31, -7.35, 18.25], [4.22, -4.07, 6.79], [2.81, -3.25, 9.11], [2.81, -4.87, 11.4], [4.22, -4.06, 13.7], [2.79, -3.28, 16.08], [2.82, -4.95, 18.57], [1.4, -13.81, 6.79], [0.0, -13.0, 9.11], [1.41, -2.44, 11.4], [1.41, -13.8, 13.7], [0.01, -13.03, 16.05], [1.44, -2.38, 18.58], [-0.0, -11.38, 6.79], [8.44, -17.87, 9.11], [0.0, 0.0, 11.4], [0.0, -11.37, 13.7], [8.52, -17.93, 15.87], [-1.38, -12.02, 18.37], [-0.0, -1.63, 6.79], [8.44, -8.12, 9.11], [8.44, -9.74, 11.4], [0.0, -1.62, 13.7], [8.44, -8.13, 16.0], [8.53, -9.64, 18.29], [8.44, -6.5, 6.79], [7.03, -5.69, 9.11], [7.03, -7.31, 11.4], [8.44, -6.5, 13.7], [6.93, -5.75, 15.88], [7.15, -7.28, 18.28], [5.62, -16.25, 6.79], [4.22, -15.43, 9.11], [5.63, -4.87, 11.4], [5.63, -16.24, 13.7], [4.21, -15.45, 16.0], [5.73, -5.0, 18.37], [0.69, -2.42, 33.52], [3.14, -4.23, 33.52], [0.34, -5.45, 33.51], [2.8, -7.28, 31.71], [1.4, -4.03, 31.05], [-0.01, -0.78, 30.49], [2.1, -5.66, 28.55], [-0.36, -3.83, 28.55], [2.45, -2.61, 28.55], [-0.01, -0.78, 26.68], [2.8, -7.28, 26.06], [1.4, -4.02, 25.41], [3.53, -8.94, 23.63], [1.03, -7.1, 23.61], [3.89, -5.83, 23.6], [1.4, -4.05, 21.41], [4.82, -4.37, 20.94], [2.83, -7.34, 20.87], [-0.02, -8.51, 33.52], [2.44, -10.32, 33.52], [-0.36, -11.54, 33.51], [2.09, -13.37, 31.71], [0.69, -10.12, 31.05], [-0.72, -6.87, 30.49], [1.4, -11.74, 28.55], [-1.06, -9.92, 28.55], [1.75, -8.7, 28.55], [-0.71, -6.87, 26.68], [2.1, -13.37, 26.06], [0.68, -10.12, 25.39], [2.83, -15.01, 23.61], [0.3, -13.16, 23.6], [3.17, -11.93, 23.62], [0.74, -10.23, 21.23], [4.21, -10.55, 20.98], [2.12, -13.38, 20.87], [5.61, -6.08, 33.52], [8.06, -7.89, 33.52], [5.27, -9.11, 33.51], [7.72, -10.94, 31.71], [6.32, -7.69, 31.05], [4.91, -4.44, 30.49], [7.02, -9.31, 28.55], [4.56, -7.48, 28.55], [7.37, -6.26, 28.55], [4.91, -4.44, 26.68], [7.73, -10.93, 26.06], [6.32, -7.68, 25.39], [8.45, -12.61, 23.6], [5.94, -10.75, 23.62], [8.79, -9.5, 23.61], [6.2, -7.69, 21.22], [-0.03, -0.93, 20.95], [7.71, -10.95, 20.87], [4.9, -12.16, 33.52], [7.36, -13.98, 33.52], [4.56, -15.2, 33.51], [7.02, -17.03, 31.71], [5.62, -13.78, 31.05], [4.21, -10.53, 30.49], [6.32, -15.4, 28.55], [3.86, -13.57, 28.55], [6.67, -12.35, 28.55], [4.21, -10.53, 26.68], [7.02, -17.02, 26.06], [5.62, -13.78, 25.39], [7.71, -18.66, 23.5], [5.27, -16.81, 23.49], [8.09, -15.62, 23.48], [5.7, -13.7, 21.21], [-0.58, -6.84, 20.94], [7.01, -17.06, 20.55]], "largest_force_eV_per_A": 0.042}, "run_times": ["structure search with the learned potential PET-MAD and D3 (186 atoms): 292 s on 16 vCPUs (AMD EPYC).", "r²SCAN+rVV10 relaxation of a slab in our DFT code, 5 runs (72 to 186 atoms): 31 to 465 s each on 16 vCPUs (AMD EPYC, Intel Xeon).", "r²SCAN+rVV10 single point of a slab in our DFT code, 4 runs (72 to 186 atoms): 34 to 685 s each on 16 vCPUs (AMD EPYC, Intel Xeon).", "r²SCAN+rVV10 single point of a slab in our DFT code (186 atoms): 253 s on 60 vCPUs (AMD EPYC).", "r²SCAN+rVV10 single point of a slab in our DFT code, with no result as it stopped with an error, 2 runs: 398 to 515 s each on 16 vCPUs (AMD EPYC)."]}